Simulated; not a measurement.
{"formula": "Cs2HgSe2", "space_group": "Pbam", "property": "relaxed structure and ground state", "method": {"name": "vdW-DF3-opt2", "program": "VASP 6.6.1", "in_general": "The crystal is relaxed with density functional theory in VASP, a plane-wave PAW code, using vdW-DF3-opt2, a nonlocal van der Waals functional, with spin. DFT starts from a learned potential's guess (PET-MAD or PET-OMat) where that lies near the starting structure, and from the starting structure too where the guess goes far. A few collinear magnetic orders are tried wherever a moment survives, and the relaxation keeps the starting symmetry unless such an order lowers it. All this is at 0 K, for perfectly ordered crystals, without zero-point energy, spin–orbit coupling or a Hubbard U. VASP gives the energies, forces and stresses, and our own optimiser moves the atoms and the cell, with the stress corrected for the finite cutoff."}, "values": {"volume_Å3_per_atom": 39.82, "density_g_per_cm3": 5.21, "formation_energy_eV_per_atom": -0.9, "band_gap_eV": 1.77, "least_direct_gap_eV": 1.79, "magnetic_order": "none"}, "structure": {"cell": {"a": 8.221, "b": 10.23, "c": 4.734}, "sites": [["Cs", "4g", 0.1075, 0.3308, 0], ["Hg", "2b", 0, 0, 0.5], ["Se", "4h", 0.2249, 0.5933, 0.5]], "relaxed_in": "vdW-DF3-opt2", "starting_structure": "a measured one from the Crystallography Open Database", "before_relaxation": {"space_group": "Pbam", "cell": {"a": 8.185, "b": 10.33, "c": 4.711}, "sites": [["Cs", "4g", 0.1078, 0.3331, 0], ["Hg", "2b", 0, 0, 0.5], ["Se", "4h", 0.2302, 0.5944, 0.5]]}}, "measured": ["Measured at 100 K: a = 8.185 Å, b = 10.330 Å and c = 4.711 Å (Donsbach and Dehnen, Inorganic Chemistry Frontiers, 2016; COD 4349600). The relaxed volume is 0.1% smaller. In the measured cell, the relaxed fractional coordinates put every atom within 0.05 Å of its measured place."], "notes_on_the_results": {"notes": ["Relaxed Cs₂HgSe₂: space group Pbam, 10 atoms in the primitive cell, 39.82 Å³ per atom, 5.21 g/cm³", "Neighbours: Cs has 6 Se (2 at 3.66, 2 at 3.70 and 2 at 3.71 Å) [distorted CsSe₆ trigonal prism]. Hg has 2 Se at 2.45 Å (180° apart). Se has 1 Hg at 2.45 Å and 6 Cs (2 at 3.66, 2 at 3.70 and 2 at 3.71 Å). The shortest Cs–Cs distance is 3.89 Å.", "Formation energy: −0.900 eV per atom, from bcc Cs (space group Im-3m), bcc Hg (space group Im-3m; vdW-DF3-opt2 puts this form 17 meV per atom lower than α-Hg) and trigonal Se (space group P3_121).", "Magnetism: no moments survive from a start with parallel spins.", "Band gap (vdW-DF3-opt2): 1.77 eV, indirect, from a point near k = (0.35, 0, 0) to Γ. At their nearest, the two edges' k-points lie 0.26 Å⁻¹ apart. The least direct gap is 1.79 eV, at Γ. Here k is in the reciprocal axes of the conventional cell."]}, "run_times": {"this_calculation": ["VASP, vdW-DF3-opt2 single point (10 atoms, 12 k-points, spin-polarised, light settings): 60 s on 16 vCPUs (Intel Xeon).", "The learned potential PET-OMat, finite-difference Hessian to precondition DFT's relaxation, 2 runs (10 atoms): 7 to 8 s each on 4 vCPUs (AMD EPYC).", "VASP, vdW-DF3-opt2 relaxation, 2 runs (10 atoms): 3.2 min (12 k-points, 5 steps) and 4.2 min (60 k-points, 3 steps) on 16 vCPUs (Intel Xeon).", "VASP, vdW-DF3-opt2 single point with band energies (10 atoms, 45 k-points, bands at 77 k-points): 3.5 min on 16 vCPUs (Intel Xeon).", "Together these used 3.2 vCPU-hours."]}}